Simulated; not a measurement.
{"property": "capture of carriers at a defect's level", "host": "β-Ga₂O₃", "formula": "Ga2O3", "space_group": "C2/m", "defect": "Al on a site of Ga next to N on a site of O", "symbol": "Al_Ga–N_O", "level": "(+2/+1)", "lies_on": "site 2 of Ga's 2 kinds (6 O at a mean 2.00 Å in the crystal) and site 3 of O's 3 kinds (3 Ga at a mean 1.87 Å in the crystal)", "series": ["Capture at the levels of Al_Ga–N_O in β-Ga₂O₃", "Capture at the (+2/+1) level of Al_Ga in β-Ga₂O₃, alone and with a neighbouring defect", "Capture at the (+2/+1) level of N_O in β-Ga₂O₃, alone and with a neighbouring defect"], "method": "Every value is calculated by DFT, and not measured, in our plane-wave PAW DFT code. Each is under its method's name: the screened hybrid HSE06; DD-r²SCAN, which is r²SCAN with a share of 1/ε∞ = 0.265 of unscreened exact exchange; the middle-range hybrid HISS; or plain r²SCAN, whose gap is too narrow. The cell has 170 sites, on r²SCAN's lattice, with one mean-value k-point and smooth cutoffs centred on 510 eV (HSE06 and HISS) and 540 eV (DD-r²SCAN and r²SCAN). Each charge's start came from a search of many sites, shapes and spins in r²SCAN and HSE06, on an earlier build. HSE06 relaxed those starts. To find two states that a downhill path joins, one charge's structure is then given the other charge and relaxed. Each method relaxed both states at those spins, and followed each along the line through the minima, with closed shells kept unpolarised. Lower electronic states were searched for at both minima's structures, and not at the other points. The points take a looser SCF tolerance than the default, which moved a test's energy by under 0.2 meV. Where the carrier leaves its orbital on the defect, the difference of the two curves is extended as a straight line. Levels have Kumagai and Oba's correction (Phys. Rev. B 89, 195205), and count from that method's own band edges. The ions beyond the cell are added, as a second vibration that a point charge displaces, to the relaxation energies, Huang–Rhys factors, light, barriers and cross-sections. Cross-sections follow Alkauskas, Yan and Van de Walle (Phys. Rev. B 90, 075202), on each method's anharmonic curves. All take HSE06's electron–phonon coupling with the bands within 26 meV of the edge, uncorrected for the cell's charge, and a point charge's Sommerfeld factor at HSE06's harmonic mean mass. That analysis is by our own code. There is no spin–orbit coupling, dispersion term, vibrational entropy or narrowing of the gap by vibrations.", "lab_check": {"result": "This kind missed most of the marks that were set before it was compared with measurements. Only its levels passed. The figures are HSE06's, mostly for Si, Ge and GaN, and no gate oxide or silicon nitride was checked.", "levels": "Passed in HSE06 and DD-r²SCAN, and missed in the other two. 55 of 57 were found, and missed by 0.13 eV on average (10% of the gap), and by up to 0.67. DD-r²SCAN's missed by 0.13, HISS's by 0.18 and r²SCAN's by 0.28. Differences within a host missed by 0.14 eV, which is 90% of their mean size, though those over 0.2 eV had the right sign in 93% of pairs. The only three in oxides (Ga₂O₃ and ZnO) were all about 0.4 eV too shallow (34 to 71% of their depth). HSE06's gaps of GaN and AlN are 8% too narrow, and the other hybrids' 5 to 16% too wide. Oxides' gaps may be further off.", "relaxation_energies": "Missed. 20 were too large by 0.17 eV on average (53% of the measured mean), as an offset and not a factor, and the other hybrids' were larger still. In GaN about 0.07 eV of that comes from how the measured ones are defined. Changes within a host were good to 28%, and those over 0.1 eV had the right sign in 96% of pairs. Ten phonon energies were 37% too low, largely as they leave out the ions beyond the cell.", "light": "Missed. All 16 energies were too low, by 0.45 eV on average (17%; DD-r²SCAN's missed by 12% and HISS's by 11%) and by up to 1.3 in ZnO, though changes over 0.2 eV within a host all had the right sign. Ten widths in GaN were within 11% on average, but their order was unreliable.", "cross_sections": "Missed badly. 30 of 44 got a value. The 16 that release under three times their relaxation energy were off by a median factor of 10, and by up to 10⁵. The other 14 were off by a median factor of about 6,000, and by up to 10¹⁰ or more, nearly all too low, as were all 7 at attractive centres.", "barriers": "Missed. The cross-sections' own had a value for only 11, which missed by 0.02 eV on average, or as much as their size. Of the 16 classical barriers on the curves, 8 were under 0.1 eV, and the rest were 0.12 to 2.3 eV. So a high barrier or a small cross-section here doesn't show that the real capture is slow."}, "known_error": "A random sample, of 69 levels of 25 defects, was repeated in HSE06 in a cell about twice as large, at one k-point. In gaps over 2 eV the levels moved by 0.3% of the gap on average, the relaxation energies by 1.5% of their mean and the barriers by 5% of theirs. In narrower gaps those were 1.3%, 7% and 27%, the last mostly in a few cases. Cross-sections typically moved under twofold, but at worst by over 10⁵ (in Ge). By the later, fuller set of those repeats, about one in nine distances between the minima, and one in seven Huang–Rhys factors, moved by 10% or more. Searching 26 crossings in all coordinates changed their barriers by about 20% of their mean, and lowered 5 by over 0.1 eV. In a small cell, VASP's HSE06 repeated 172 sums of the two relaxation energies to 0.3% of their mean in the wider gaps, and to 0.5% in the narrower. In one more it ended in another electronic state, and was 55% higher. A barrier that rests on an extended curve is rough. Searching 61 defects again, with three times the random moves, found a lower state at 7 of their 183 stable charges (4%).", "definitions": "Q is the mass-weighted distance along the straight line from the higher charge's minimum (x = 0) to the lower's (x = 1). A charge's relaxation energy is its energy at the other's structure above its own minimum. Its phonon energy is from the cell's curvature along Q about that minimum, and its Huang–Rhys factor counts the phonons in its relaxation. A barrier on the curves is the least classical energy at which the two states meet, with the carrier at its band's edge. Tunnelling or a crossing off the line can make a real activation energy far lower, and a repulsive centre's field adds to it. Marcus's is (released − λ)²/4λ, for the mean relaxation energy λ, where the two are within twofold. A capture is inverted if it releases more than the final charge's relaxation energy. Light's energies are vertical ones, between the level and that band's edge. They're given where they lie in the gap and both charges keep the carrier on the defect, and don't show that it glows. A width is at half height, for a Gaussian. It takes one vibration along the line for all those in the cell, and so is narrower than they would give wherever soft and stiff ones both take part. A cross-section is for direct capture by many phonons alone, into one final structure, and is the coefficient over √(3kT/m), with the density-of-states mass. It leaves out capture through excited or hydrogen-like states, other vibrations, Auger capture and light, so a real one can be far larger. The carrier is taken to be in its band, though many oxides trap holes by themselves. A host's atom between the sites, with an empty site beside it, has sometimes just swung aside by about 1 Å, with its bonds whole. A small v is a vacancy.", "notes_with_values_in_HSE06_unless_they_name_another_method": ["In this host HSE06 traps a hole with no defect, about 0.24 eV from its band's edge. So a defect binds one only by as much as its level is deeper than that.", "Some of these results are doubtful; see the notes after them."], "band_gap_eV": {"HSE06": 4.21, "DD-r²SCAN": 5.54, "HISS": 5.39, "r²SCAN": 3.02}, "level_above_valence_band_eV": {"HSE06": 0.35, "DD-r²SCAN": 1.1, "HISS": 0.99, "r²SCAN": -0.47}, "distance_between_the_minima_u½Å": {"HSE06": 2.89, "DD-r²SCAN": 2.98, "HISS": 3.01, "r²SCAN": 2.64}, "longest_move_of_an_atom_Å": {"HSE06": 0.25, "DD-r²SCAN": 0.28, "HISS": 0.27, "r²SCAN": 0.24}, "part_of_each_relaxation_energy_from_ions_beyond_the_cell_eV": 0.3, "states": [{"charge": 2, "net_spin_μB": 1, "structure_in_HSE06": "One Al lies on a 6-fold site of Ga, with 5 O at 1.81 to 1.99 Å. One N lies 0.76 Å from a 3-fold site of O, with 1 O at 1.37 Å and 2 Ga at 2.01 Å. Those two atoms are 2.48 Å apart.", "relaxation_is_a_rough_one_from_an_extended_curve_in": "HSE06, DD-r²SCAN and r²SCAN", "relaxation_energy_eV": {"HSE06": 1.34, "DD-r²SCAN": 1.64, "HISS": 1.67, "r²SCAN": 1.29}, "phonon_energy_meV": {"HSE06": 35, "DD-r²SCAN": 37, "HISS": 37, "r²SCAN": 32}, "Huang_Rhys_factor": {"HSE06": 33.0, "DD-r²SCAN": 40.0, "HISS": 41.0, "r²SCAN": 35.0}}, {"charge": 1, "net_spin_μB": 0, "structure_in_HSE06": "One Al lies on a 6-fold site of Ga, with 5 O at 1.87 to 2.01 Å and 1 N at 2.04 Å. One N lies 0.60 Å from a 3-fold site of O, with 1 O at 1.52 Å, 2 Ga at 1.96 Å and 1 Al at 2.04 Å. Those two atoms are 2.04 Å apart.", "relaxation_energy_eV": {"HSE06": 1.82, "DD-r²SCAN": 1.94, "HISS": 1.97, "r²SCAN": 1.6}, "phonon_energy_meV": {"HSE06": 43, "DD-r²SCAN": 44, "HISS": 44, "r²SCAN": 43}, "Huang_Rhys_factor": {"HSE06": 39.0, "DD-r²SCAN": 41.0, "HISS": 42.0, "r²SCAN": 34.0}}], "electron_capture": {"reaction": "Al_Ga–N_O(+2) + e⁻ → Al_Ga–N_O(+1)", "centre": "attractive", "energy_released_eV": {"HSE06": 3.86, "DD-r²SCAN": 4.44, "HISS": 4.4, "r²SCAN": 3.49}, "Marcus's_barrier_eV": {"HSE06": 0.83, "DD-r²SCAN": 0.98, "HISS": 0.91, "r²SCAN": 0.73}, "emitted_light_eV": {"HSE06": 2.04, "DD-r²SCAN": 2.5, "HISS": 2.43, "r²SCAN": 1.9}, "its_width_at_0_K_eV": {"HSE06": 0.67, "DD-r²SCAN": 0.68, "HISS": 0.68, "r²SCAN": 0.67}, "doubts_on_the_cross_section": "An attractive centre often captures much faster through its hydrogen-like states.", "direct_multiphonon_cross_section_at_300_K_cm²": {"HSE06": 2.1e-21, "DD-r²SCAN": 3.6e-24, "HISS": 1.1e-23, "r²SCAN": 1.5e-20}, "its_range_among_the_hybrids_in_decades": 2.8, "in_HSE06": {"coupling_eV_per_u½Å": 0.016, "coupling_taken_at": "Al_Ga–N_O(+2)", "Sommerfeld_factor_at_300_K": 15.0, "coefficient_at_300_K_cm³_per_s": 4.7e-14, "cross_section_cm²": {"150 K": 1.3e-22, "450 K": 2.9e-20}, "its_activation_energy_near_300_K_eV": 0.15}}, "hole_capture": {"reaction": "Al_Ga–N_O(+1) + h⁺ → Al_Ga–N_O(+2)", "centre": "repulsive", "energy_released_eV": {"HSE06": 0.35, "DD-r²SCAN": 1.1, "HISS": 0.99, "r²SCAN": -0.47}, "barrier_rests_on_an_extended_curve_in": "DD-r²SCAN, HISS and r²SCAN", "barrier_on_the_curves_eV": {"DD-r²SCAN": 0.05, "HISS": 0.09}, "Marcus's_barrier_eV": {"HSE06": 0.24, "DD-r²SCAN": 0.07, "HISS": 0.09, "r²SCAN": 0.64}, "absorbed_light_that_frees_the_carrier_eV": {"HSE06": 2.16, "DD-r²SCAN": 3.04, "HISS": 2.96, "r²SCAN": 1.13}, "doubts_on_the_cross_section": "A point charge overstates the repulsion of so heavy or weakly screened a carrier.", "direct_multiphonon_cross_section_at_300_K_cm²": {"HSE06": 1.8e-24, "DD-r²SCAN": 2.2e-21, "HISS": 5.1e-22, "r²SCAN": "under 1e-24"}, "its_range_among_the_hybrids_in_decades": 3.1, "in_HSE06": {"coupling_eV_per_u½Å": 0.0056, "coupling_taken_at": "Al_Ga–N_O(+2)", "Sommerfeld_factor_at_300_K": 1.4e-05, "coefficient_at_300_K_cm³_per_s": 1.1e-17, "cross_section_cm²": {"150 K": "under 1e-24", "450 K": 8.6e-23}}}, "agreement_between_methods": {"the_level_lies": {"in the gap's lower half": "HSE06, DD-r²SCAN and HISS", "outside the gap": "r²SCAN"}, "the_lower_barrier_on_the_curves_is": {"the hole's": "HSE06, DD-r²SCAN and HISS", "the electron's": "r²SCAN"}, "the_electron's_capture_is": {"inverted": "HSE06, DD-r²SCAN, HISS and r²SCAN"}, "the_hole's_capture_is": {"not inverted": "HSE06, DD-r²SCAN, HISS and r²SCAN"}, "range_of_λ_among_the_hybrids_as_percent_of_its_mean": 14}, "atoms_in_HSE06": {"orbital_that_takes_the_carrier": "By Löwdin's projections at x = 0.5 and one k-point, which can make like atoms differ, it has 54% on N1 (mostly p) and 12% on O1 (mostly p), and 1% on the half of the atoms that is furthest from the defect.", "bonds_and_near_distances_that_change_most_Å_from_+2_to_+1": ["Al1–N1 2.482 → 2.036", "O1–N1 1.367 → 1.523", "Ga5–O1 2.379 → 2.249", "O2–Al1 1.806 → 1.899", "Ga4–O1 2.087 → 2.022", "Ga3–O1 2.075 → 2.017"], "columns": "atom | place at x = 0, in Å from the defect's middle | move to x = 1, in Å | moments at x = 0 and 1, in μB | Bader charges likewise", "nearest_atoms": ["Al1 | 1.23 0.00 -0.17 | -0.21 0.00 0.04 | 0.03 0.00 | 2.58 2.58", "N1 | -1.23 0.00 0.17 | 0.22 0.00 -0.12 | 0.60 0.00 | -0.54 -1.02", "O1 | -1.35 0.00 1.53 | -0.01 0.00 0.00 | 0.17 0.00 | -0.84 -0.95", "O2 | 2.93 0.00 0.43 | -0.10 0.00 0.01 | 0.00 0.00 | -1.47 -1.44", "O3 | 1.17 1.41 -1.33 | 0.02 0.02 0.01 | 0.01 0.00 | -1.46 -1.45", "O4 | 1.18 -1.42 -1.33 | 0.01 -0.01 0.01 | 0.01 0.00 | -1.46 -1.45", "O5 | 0.87 -1.44 1.14 | 0.00 -0.06 0.05 | 0.02 0.00 | -1.41 -1.41", "O6 | 0.86 1.44 1.15 | 0.01 0.07 0.05 | 0.02 0.00 | -1.41 -1.41", "Ga1 | -2.01 1.61 -0.75 | 0.07 -0.08 0.00 | 0.02 0.00 | 1.93 1.91", "Ga2 | -2.00 -1.61 -0.77 | 0.07 0.09 0.01 | 0.02 0.00 | 1.93 1.91", "Ga3 | -0.41 -1.61 2.44 | -0.06 0.04 -0.01 | 0.01 0.00 | 1.96 1.96", "Ga4 | -0.42 1.63 2.45 | -0.06 -0.05 -0.01 | 0.01 0.00 | 1.96 1.96", "Ga5 | -3.70 0.01 1.86 | 0.11 -0.01 -0.06 | 0.01 0.00 | 2.02 2.03"]}, "curves_in_HSE06": {"columns": "x | Q in u½Å | the cell's energy in eV above its own minimum, of Al_Ga–N_O(+2) | of Al_Ga–N_O(+1). Brackets mark a point that the curve leaves out, as one charge's electrons are changing their state there or before it, and a dash one that wasn't obtained.", "points": ["-1.43 | -4.11 | 2.586 | (7.256)", "-1.04 | -3.01 | 1.396 | (5.606)", "-0.69 | -1.98 | 0.603 | 4.002", "-0.34 | -0.99 | 0.149 | 2.631", "0.00 | 0.00 | 0.000 | 1.519", "0.25 | 0.72 | 0.076 | 0.884", "0.50 | 1.44 | 0.291 | 0.409", "0.75 | 2.16 | 0.607 | 0.107", "1.00 | 2.89 | (0.725) | 0.000", "1.29 | 3.72 | (0.885) | 0.165", "1.54 | 4.45 | (1.336) | 0.633", "1.78 | 5.14 | (2.127) | 1.443", "2.01 | 5.79 | (3.322) | 2.656"]}, "host_crystal": {"primitive_cell_Å": ["0.0000 3.0398 0.0000", "-1.3888 0.0000 5.6410", "6.1283 -1.5199 0.0022"], "supercell_matrix": [[-2, -2, -1], [-4, 1, 0], [1, -1, -2]], "nearest_image_Å": 12.6, "means_over_directions_in_r²SCAN": {"optical_permittivity": 3.78, "static_permittivity": 11.0, "mean_longitudinal_optical_phonon_meV": 80}, "masses_of_one_band_and_valley_in_HSE06": {"electron": {"density_of_states": 0.27, "harmonic_mean": 0.27}, "hole": {"density_of_states": 3.7, "harmonic_mean": 3.6}}}, "notes_on_the_results": {"notes_with_values_in_HSE06_unless_they_name_another_method": ["Al_Ga–N_O(+2) is never the lowest charge (a negative U), by at least 0.72 eV: +3 and +1 are equal at 1.06 eV from the valence band's edge, though their lowest states and its own aren't all on one kind of site.", "In the search for starts this pair at +2 and +1 lay above its separated parts at every Fermi level, so there it isn't bound, and would last only while they can't move.", "In HISS the carrier changes its orbital on the defect between the minima. The curves keep to one orbital, so barriers beyond that change are less sure.", "In r²SCAN the level lies outside the gap, so one of the two charges would give up its carrier to a band."]}, "run_times": ["HSE06 relaxation and search for lower electronic states in our DFT code, 3 runs (170 atoms): 22 to 28 s each on one H100.", "HSE06 in our DFT code: both charges' relaxations, the points of both curves, and the searches for lower electronic states (170 atoms): 205 s on one H100.", "HSE06 relaxation of the perfect supercell, and band edges in the primitive cell, in our DFT code (170 atoms): 19 s on one H200.", "HSE06 electron–phonon couplings with the band edges in our DFT code (170 atoms): 119 s on one H100.", "DD-r²SCAN in our DFT code: both charges' relaxations, the points of both curves, and the searches for lower electronic states (170 atoms): 264 s on one H100.", "DD-r²SCAN relaxation of the perfect supercell, and band edges in the primitive cell, in our DFT code (170 atoms): 17 s on one H200.", "HISS in our DFT code: both charges' relaxations, the points of both curves, and the searches for lower electronic states (170 atoms): 269 s on one H100.", "HISS relaxation of the perfect supercell, and band edges in the primitive cell, in our DFT code (170 atoms): 51 s on one H200.", "r²SCAN in our DFT code: both charges' relaxations, the points of both curves, and the searches for lower electronic states (170 atoms): 873 s on 32 vCPUs (Intel Xeon 6975P-C).", "r²SCAN relaxation of the perfect supercell, and band edges in the primitive cell, in our DFT code (170 atoms): 20 s on 32 vCPUs (AMD EPYC)."]}